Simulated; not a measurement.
{"formula": "Ni2TiIn", "space_group": "P4/mmm", "property": "optical response and colour of a metal", "method": {"name": "r²SCAN", "program": "dft", "known_error": "In our tests on 21 metals, its reflectance near 633 nm missed the measured one by 4 percentage points in the median, but by 19 to 28 in copper, TiN and AuAl₂, and in an earlier test by 38 in VN."}, "notes": ["The spectrum is that of independent particles, without local fields or spin–orbit coupling. The free electrons' damping isn't calculated, but taken as 0.1 eV. The transitions between bands are smeared by 0.1 eV, and their lifetimes, which would smooth peaks and dips, are left out.", "A reflectance is a flat surface's at normal incidence, and the colour is that of its mirror reflection in daylight. They and ε are means over polarisations. The film is free-standing and has that mean ε, and the sunlight is AM1.5G. The sphere is far smaller than the wavelength, and a value for a range is a mean over photon energy. The dip is the lowest clear local minimum from 390 to 750 nm, and its place is only rough.", "The lowest plasmon is taken as the first energy at which ε₁ rises through zero with an ε₂ under 2, or under 5 if that zero is sharp. The strongest peak of energy loss can lie far higher. Over 8 eV ε₁ often grazes zero, so the plasmon can be many eV wide, and another zero could have counted. Its energy hasn't been tested against measurement."], "caution": "The crystal's structure or ground state is in some doubt; see the notes after the results.", "structure": {"cell": {"a": 3.071, "c": 6.068}, "sites": [["Ni", "2g", 0, 0, 0.2124], ["Ti", "1c", 0.5, 0.5, 0], ["In", "1d", 0.5, 0.5, 0.5]], "relaxed_in": "r²SCAN", "starting_structure": "a calculated one from the Open Quantum Materials Database"}, "values": {"unscreened_plasma_energy_of_free_electrons_eV": 4.1, "least_unscreened_plasma_energy_over_polarisations_eV": 3.06, "polarisation_of_plasmon_and_onset": "across c", "lowest_plasmon_eV": 13.76, "interband_onset_eV": null, "reflectance_percent": {"450 nm": 51, "550 nm": 47, "633 nm": 49, "650 nm": 48}, "permittivity_at_633_nm": {"ε1": 8.1, "ε2": 19}, "dip_in_reflectance": {"wavelength_nm": 530, "reflectance_percent": 47}, "interband_ε2": {"0.5 eV": 18, "0.75 eV": 32, "1 eV": 28, "1.25 eV": 21, "1.5 eV": 20, "2 eV": 19, "3 eV": 20, "5 eV": 9.9}, "colour_CIELAB": {"L*": 75, "a*": 2, "b*": -2, "C*": 3}, "sunlight_absorbed_by_an_opaque_piece_percent": 47, "daylight_through_a_10_nm_film_percent": 24, "width_of_hyperbolic_range_eV": 0.0, "absorption_of_a_small_sphere_in_water_um2_per_um3": {"400 to 700 nm": 10, "700 to 1350 nm": 5.7}, "mean_interband_ε2_from_800_to_2500_nm": 25}, "ground_state": {"method": "r²SCAN", "program": "dft", "energy_above_hull_meV_per_atom": 40, "magnetic_order": "none"}, "notes_on_the_results": {"notes": ["The free electrons' plasma energy is 4.10 eV (4.5 across c and 3.1 along c). The plasmon is given for light polarised across c, where the crystal conducts best. That polarisation's ε₁ first rises through zero at 0.84 eV, but with an ε₂ of 31 that is too damped to count as a plasmon. The lowest zero that is sharp, or has little loss, is the plasmon at 13.76 eV.", "Up to 8 eV, the mean ε₂ of the transitions between bands has local peaks of 34 at 0.8 eV and 23 at 3.4 eV. For light polarised across c, the ε₂ of the transitions between bands is already over 1 at 0.3 eV, the lowest energy that is looked at, so no onset is given. A clear window, in which it stays under 1 just above the plasmon, is looked for only where the plasmon lies under 5 eV.", "At 633 nm, depending on the polarisation, it reflects 47% across c and 52% along c, a contrast of 5 points.", "The absorption of a small sphere of it in water has no strong, clear peak between 0.5 and 5 eV, but rises to 53 μm² per μm³ by 5 eV. The sphere's plasmon needs ε₁ near −3.5 and a small ε₂.", "From 3.32 eV to 3.79 eV, ε₁ is negative for one polarisation and positive for another, and that is the widest of several such stretches. But to count as hyperbolic it has to be larger in size than ε₂ in both, and no such range is 0.05 eV wide. Within that stretch it comes nearest at 3.39 eV, where ε is 4.0 + 19i across c and −6.8 + 29i along c.", "The remaining notes are on the crystal's structure and ground state.", "Another structure of this formula, one from the Materials Project in space group Fm-3m, lies 19 meV per atom below the crystal."]}, "run_times": {"this_property": ["r²SCAN single point with independent-particle optics (4 atoms, 980 k-points, 245-point k-mesh for the optics, 66 bands, k·p interpolation between the k-points): 36 s on 4 vCPUs (AMD EPYC)."]}}